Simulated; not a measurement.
{"formula": "CuAu4Zn2Ge", "space_group": "R-3m", "property": "relaxed structure and formation energy", "method": {"name": "r²SCAN", "program": "dft", "known_error": "On alloys and other crystals with few anions or none in our tests, it missed measured formation enthalpies by 0.05 eV per atom and volumes by 1.5% on average. Its competing phases and elements may have used any of our builds. Put on one zero, their energies agreed within 0.13 meV per atom in nine of ten, but about one magnetic run in fifty ended in another state."}, "notes": ["A learned potential took the relaxation's first steps, and DFT finished it. No distortion of lower symmetry was looked for, except any that an order of spins or orbitals brings, so the crystal may be unstable against one.", "The values with spin–orbit coupling rest on a further run, with no atom moved. All the others leave it out.", "The hull is built from a list of measured and predicted phases of these elements, in the same method. Most of those were relaxed by a learned potential and then loosely by DFT, which in a few left the potential's cell as it was.", "In our tests the cohesive energies of 22 transition metals missed by 0.4 eV per atom on average, and a compound carries its elements' errors in proportion.", "The states at the Fermi level are averaged over about 0.1 eV.", "A label such as Au1 counts that element's sites, in the structure's order.", "The formation energy is relative to fcc Cu, fcc Au, hcp Zn and diamond Ge.", "Our list of phases has no other structure of this formula, so none was compared."], "structure": {"cell": {"a": 4.411, "c": 22.857}, "sites": [["Cu", "3a", 0, 0, 0], ["Au", "6c", 0, 0, 0.1196], ["Au", "6c", 0, 0, 0.3737], ["Zn", "6c", 0, 0, 0.2573], ["Ge", "3b", 0, 0, 0.5]], "relaxed_in": "r²SCAN", "before_relaxation": {"source": "a calculated one from the Alexandria database", "space_group": "R-3m", "cell": {"a": 4.469, "c": 23.222}, "sites": [["Cu", "3a", 0, 0, 0], ["Au", "6c", 0, 0, 0.1194], ["Au", "6c", 0, 0, 0.3729], ["Zn", "6c", 0, 0, 0.2565], ["Ge", "3b", 0, 0, 0.5]]}}, "values": {"formation_energy_eV_per_atom": -0.038, "energy_above_hull_meV_per_atom": 104, "cohesive_energy_eV_per_atom": 3.09, "band_gap_eV": 0.0, "states_at_fermi_level_per_eV_per_atom": 0.26, "unenhanced_sommerfeld_coefficient_mJ_per_K2_per_mol_of_atoms": 0.62, "density_g_per_cm3": 13.65, "volume_Å3_per_atom": 16.04, "magnetic_order": "none", "formation_energy_with_spin_orbit_eV_per_atom": -0.042, "band_gap_with_spin_orbit_eV": 0.0, "states_at_fermi_level_with_spin_orbit_per_eV_per_atom": 0.27, "dimensions_of_bonding": 3, "is_polar": false, "nearest_neighbours_Å": {"Au–Zn": 2.66, "Cu–Au": 2.71, "Au–Ge": 2.76}, "neighbours": {"Cu": "8 Au (6 at 2.71 and 2 at 2.73 Å) and 6 Zn at 3.08 Å", "Au1": "1 Cu at 2.73 Å, 4 Zn (3 at 2.73 and 1 at 3.15 Å), 3 Ge at 2.76 Å and 3 Au at 3.12 Å", "Au2": "4 Zn (1 at 2.66 and 3 at 2.67 Å), 3 Cu at 2.71 Å, 1 Ge at 2.89 Å and 6 Au (3 at 3.12 and 3 at 3.14 Å)", "Zn": "8 Au (7 at 2.66 to 2.73 and 1 at 3.15 Å), 3 Cu at 3.08 Å and 3 Ge at 3.28 Å", "Ge": "8 Au (6 at 2.76 and 2 at 2.89 Å) and 6 Zn at 3.28 Å"}, "lowest_mixture_of_other_formulas": [{"formula": "CuAu2Zn", "space_group": "Fm-3m", "share_of_atoms": 0.5, "formation_energy_eV_per_atom": -0.153, "structure_is_from": "the Materials Project"}, {"formula": "Au5Zn3", "space_group": "Ibam", "share_of_atoms": 0.25, "formation_energy_eV_per_atom": -0.192, "structure_is_from": "the Materials Project"}, {"formula": "Au3Zn", "space_group": "Cmce", "share_of_atoms": 0.125, "formation_energy_eV_per_atom": -0.149, "structure_is_from": "the Materials Project"}, {"formula": "Ge", "share_of_atoms": 0.125}], "energy_above_that_mixture_meV_per_atom": 104}, "notes_on_the_results": {"notes": ["No lower state came from starting with parallel spins."]}, "run_times": {"relaxation_and_ground_state": ["The learned potential PET-MAD, first guess at the structure, which DFT may not use (8 atoms): 17 s on 4 vCPUs (AMD EPYC).", "r²SCAN single point, 5 runs (8 atoms): from 6 s (75 k-points, spin-polarised) to 28 s (864 k-points) on 4 vCPUs, summing to 66 s.", "r²SCAN relaxation (8 atoms, 338 k-points, 6 steps): 33 s on 4 vCPUs (Intel Xeon).", "r²SCAN relaxation (8 atoms, 864 k-points, 7 steps): 29 s on 16 vCPUs (Intel Xeon).", "r²SCAN single point with band energies (8 atoms, 392 k-points, bands at 180 k-points): 10 s on 16 vCPUs (Intel Xeon).", "r²SCAN single point with density of states (8 atoms, 196 k-points, 1,568-point k-mesh for the density of states): 57 s on 4 vCPUs (Intel Xeon).", "r²SCAN+SOC single point with density of states (8 atoms, 196 k-points, 1,568-point k-mesh for the density of states): 59 s on 16 vCPUs (Intel Xeon).", "Together these used 38 vCPU-minutes."]}}